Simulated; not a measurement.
{"formula": "Rb2PbPdF6", "space_group": "Fm-3m", "property": "magnetic ground state among collinear orders", "method": {"name": "r²SCAN", "program": "dft", "known_error": "On insulators without a U in our tests, it told rightly whether a magnet has a net moment or is an antiferromagnet in 124 of 135, missed measured ordered moments by 0.4 μB on average, and gave an order to 9 of 22 that really have none. Its competing phases and elements may have used any of our builds. Put on one zero, their energies agreed within 0.13 meV per atom in nine of ten, but about one magnetic run in fifty ended in another state."}, "notes": ["The moments are spins alone, and a site's is that within a sphere whose radius is about 0.4 of its atom's shortest bond.", "The values with spin–orbit coupling rest on a further run, with no atom moved and the spins started along c. All the others leave it out."], "caution": "Some of these results are doubtful; see the notes after them.", "values": {"magnetic_order": "antiferromagnetic", "kind_of_order_is_decided_in_this_method": true, "net_moment_μB_per_formula_unit": 0.0, "site_moments_μB": {"Pd": [1.37, -1.37], "F": [0.06, -0.06]}, "with_spin_orbit": {"sizes_of_spin_moments_μB": {"Pd": 1.36}}, "without_it_on_the_same_k_points": {"sizes_of_spin_moments_μB": {"Pd": 1.37}}, "list_of_orders": [{"order": "the ground state's order (spins opposed in half of the Pd–Pd pairs at 6.43 Å)", "energy_meV_per_magnetic_atom": -29}, {"order": "spins opposed in 2/3 of the Pd–Pd pairs at 6.43 Å", "energy_meV_per_magnetic_atom": -9.8}, {"order": "parallel spins", "energy_meV_per_magnetic_atom": 0}, {"order": "no moments", "energy_meV_per_magnetic_atom": 858}]}, "structure": {"cell": {"a": 9.095}, "sites": [["Rb", "8c", 0.25, 0.25, 0.25], ["Pb", "4a", 0, 0, 0], ["Pd", "4b", 0.5, 0.5, 0.5], ["F", "24e", 0.2618, 0, 0]], "relaxed_in": "r²SCAN", "starting_structure": "a calculated one from the Alexandria database"}, "ground_state": {"method": "r²SCAN", "program": "dft", "energy_above_hull_meV_per_atom": 52}, "notes_on_the_results": {"notes": ["By their coarse meshes of k-points, the list's energies can be several meV off.", "Spins are opposed in half of the Pd–Pd pairs at 6.43 Å and in all at 9.10 Å. The spins form alternating (111) layers, 5.3 Å apart. With its spins parallel, the net moment is 2.00 μB per formula unit, which counts the spin outside the spheres too.", "This is the lowest state found from four collinear starts. The list's distances and energies, per Pd, are from rougher runs with fewer k-points, on the structure relaxed from parallel spins. With the full k-points, and relaxed only where that promised a gain, this state lies 29 meV per Pd below parallel spins. Relaxing this order promised next to no gain, so its structure is the one to which the parallel start relaxed. In the list, the state at +858 is a metal.", "Without a U, the gap in r²SCAN of a compound with moments on an open d shell can be several times too narrow."]}}